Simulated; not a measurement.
{"formula": "AgCdInS3", "space_group": "Cm", "property": "band gap", "method": {"name": "HSE06, without phonons or spin–orbit coupling, but for the values that name the coupling", "program": "dft", "known_error": "In our tests on 80 compounds of Cu or Ag, HSE06 missed the measured gap by 0.35 eV on average, and was usually too narrow."}, "notes": ["Coordinates of k are in the reciprocal axes of the conventional cell."], "structure": {"cell": {"a": 13.644, "b": 4.071, "c": 5.881, "beta": 115.64}, "sites": [["Ag", "2a", 0, 0, 0], ["Cd", "2a", 0.3357, 0, 0.3373], ["In", "2a", 0.6627, 0, 0.651], ["S", "2a", 0.167, 0, 0.9071], ["S", "2a", 0.5003, 0, 0.2549], ["S", "2a", 0.829, 0, 0.5848]], "relaxed_in": "r²SCAN+rVV10", "starting_structure": "a calculated one, made by putting other elements into a structure from the Materials Project or the Crystallography Open Database and relaxing it with the learned potential PET-OMat"}, "values": {"band_gap_eV": 1.25, "gap_type": "direct", "valence_top_at": "Γ", "conduction_bottom_at": "Γ", "least_direct_gap_eV": 1.25, "band_gap_with_spin_orbit_eV": 1.24}, "ground_state": {"method": "r²SCAN+rVV10", "program": "dft", "energy_above_hull_meV_per_atom": 20, "band_gap_eV": 0.56, "magnetic_order": "none"}, "notes_on_the_results": {"notes": ["The valence bands are as high at the zone-boundary point k = (1, 0, 0), to within 0.01 eV.", "The gap with spin–orbit coupling is HSE06's, less the 0.01 eV that the coupling takes from the gap in r²SCAN on this structure."]}, "run_times": {"this_property": ["HSE06 single point with band energies (6 atoms, 135 k-points, bands at 1 k-point): 50 s on 16 vCPUs (AMD EPYC).", "r²SCAN single point, 2 runs (6 atoms): 4 s (64 k-points) and 16 s (243 k-points) on 4 vCPUs.", "r²SCAN single point with band energies (6 atoms, 144 k-points, bands at 283 k-points): 8 s on 16 vCPUs (AMD EPYC).", "r²SCAN single point with band energies (6 atoms, 144 k-points, bands at 10 k-points): 12 s on 4 vCPUs (Intel Xeon).", "r²SCAN+SOC single point with band energies (6 atoms, 120 k-points, with a search for the band edges): 45 s on 16 vCPUs (AMD EPYC).", "Together these used 30 vCPU-minutes.", "Of these, the runs added for a study of the band edges with spin–orbit coupling used 16 vCPU-minutes."]}}